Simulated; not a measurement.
{"formula": "BaAgSb", "space_group": "I4_1md", "property": "band gap", "method": {"name": "HSE06, without phonons or spin–orbit coupling, but for the values that name the coupling", "program": "dft", "known_error": "In our tests on 80 compounds of Cu or Ag, HSE06 missed the measured gap by 0.35 eV on average, and was usually too narrow."}, "notes": ["HSE06's band edges were sought on its k-mesh, at points where the ground state's bands lie at or near their edges, and where its own levels pointed to a narrower gap. So a place that symmetry doesn't fix is usually taken from those bands, and is only rough.", "The change that spin–orbit coupling makes to the gap is from HSE06 made self-consistent with it.", "Coordinates of k are in the reciprocal axes of the conventional cell."], "caution": "The crystal's structure or ground state is in some doubt; see the notes after the results.", "structure": {"cell": {"a": 4.76, "c": 16.672}, "sites": [["Ba", "4a", 0, 0, 0], ["Ag", "4a", 0, 0, 0.4163], ["Sb", "4a", 0, 0, 0.5827]], "relaxed_in": "r²SCAN+rVV10", "starting_structure": "a calculated one from the Alexandria database"}, "values": {"band_gap_eV": 0.69, "gap_type": "indirect", "valence_top_at": "near k = (0.38, 0, 1)", "conduction_bottom_at": "Γ", "least_direct_gap_eV": 0.81, "least_direct_gap_at": "near k = (0.43, 0, 1)", "band_gap_with_spin_orbit_eV": 0.68, "least_direct_gap_with_spin_orbit_eV": 0.79}, "ground_state": {"method": "r²SCAN+rVV10", "program": "dft", "energy_above_hull_meV_per_atom": 48, "band_gap_eV": 0.37, "band_gap_with_spin_orbit_eV": 0.36, "magnetic_order": "none"}, "notes_on_the_results": {"notes": ["The remaining notes are on the crystal's structure and ground state.", "The crystal lies 48 meV per atom above another structure of this formula, one from the Materials Project in space group P6_3/mmc."]}, "run_times": {"this_property": ["HSE06 single point with band energies, 2 runs (6 atoms): 10 s (25 k-points, bands at 2 k-points) and 24 s (72 k-points, bands at 6 k-points) on 16 vCPUs (AMD EPYC).", "HSE06+SOC single point with band energies (6 atoms, 25 k-points, bands at 2 k-points): 64 s on 16 vCPUs (AMD EPYC).", "Together these used 26 vCPU-minutes."]}}